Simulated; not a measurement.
{"material": "amorphous Ta₇₆Hf₂₄ oxide", "family": "optical oxide films and glasses", "design": {"base": "Ta", "second": "Hf", "second_percent": 24, "third": null, "third_percent": 0, "fourth": null, "fourth_percent": 0}, "nominal_atomic_percent": {"Hf": 7.1, "O": 70.41, "Ta": 22.49}, "method": "The learned potential PET-MAD-S 1.6 cooled 6 melts of about 98 atoms (starting temperature 3900 to 4400 K) at 86 to 98 K/ps, with its pressure corrected to DFT's, to 45% of their starting temperature, and then to 300 K in a few ps. r²SCAN+rVV10 then relaxed each glass's atoms and volume at 0 K. Springs kept the hot anions from pairing. So fast a quench leaves more disorder than a real glass has, and the composition may really crystallise or unmix. VASP then calculated the cells in r²SCAN+rVV10 at one k-point, without spin. A cell counts as relaxed if no force is over 0.15 eV/Å. A learned potential proposes how the ions follow a strain or a field, and directions in which it slides are pinned. That can leave one cell's modulus a fifth too high. The moduli are Voigt's averages, an upper bound. Neighbours are counted within 1.32 times the cation's usual distance to its three nearest anions, and their means are over the cations. The mean bond length averages each kind of bond's median. The formation energy is from the elements' crystals and molecules, whose runs had their own cutoff and k-meshes, with no correction. The electrons' responses are plain r²SCAN's. The spectrum is of independent electrons on a finer mesh, with the empty bands raised by HSE06's shift. Tauc's line is fitted where α is 30,000 to 200,000 per cm, and no gap is given where it ends well below the cells' lowest transitions. The index is at 633 nm, from ε∞ in a finite field, with that spectrum's dispersion.", "check_against_measurements": {"summary": "Against measurements on dense films and bulk glasses of oxides and oxynitrides, this method's mean error, and its root-mean-square error in a change, were: density 1% low and 5% (45 cases); Young's modulus 18% low and 21% (29 cases); index 1% high and 3% (34 cases); dielectric constant κ 3% low and 37% (76 cases); Tauc gap 13% low and 23% (31 cases, and 1 with no value). Over amorphous materials of all sorts, they were 1% high and 2% for 50 bond lengths, and 1% high and 13% for 53 coordination numbers. No formation energy or thermal conductivity was compared.", "properties": {"density": {"bar": "met", "least_change_taken_as_resolved": "12%"}, "Young's modulus": {"bar": "missed, with an error in a change of 21% (23% among films), against a bar of 11% and 64% for predicting no change", "least_change_taken_as_resolved": "26%"}, "refractive index": {"bar": "missed, with an error in a change of 4.1% among films, against a bar of 3.5% and 19% for predicting no change", "least_change_taken_as_resolved": "7%"}, "dielectric constant κ": {"bar": "missed, with an error in a change of 37% (45% among films), against a bar of 15% and 90% for predicting no change", "least_change_taken_as_resolved": "57%"}, "Tauc gap": {"bar": "missed, with an error in a change of 23%, against a bar of 9% and 39% for predicting no change", "least_change_taken_as_resolved": "26%"}, "mean bond length": {"bar": "missed, with an error in a change of 2.7% among films, against a bar of 2% and 22% for predicting no change", "least_change_taken_as_resolved": "4%"}, "mean coordination number": {"bar": "missed, with an error in a change of 13% (15% among films), against a bar of 10% and 69% for predicting no change", "least_change_taken_as_resolved": "17%"}}}, "density_g_per_cm3": {"mean": 7.954, "standard_error": 0.074, "cells": 6}, "youngs_modulus_gpa": {"mean": 100.809, "standard_error": 3.53, "cells": 6}, "refractive_index": {"mean": 2.102, "standard_error": 0.005, "cells": 4}, "static_dielectric_constant": {"mean": 18.527, "standard_error": 1.11, "cells": 4}, "tauc_gap_ev": {"mean": 4.769, "standard_error": 0.028, "cells": 4}, "mean_coordination": {"mean": 5.839, "standard_error": 0.064, "cells": 6}, "mean_bond_length_angstrom": {"mean": 2.002, "standard_error": 0.007, "cells": 6}, "formation_energy_ev_per_atom": {"mean": -3.178, "standard_error": 0.004, "cells": 6}, "reuss_lower_bound_on_youngs_modulus_gpa": 85.296, "neighbours": {"Hf": {"O": {"number": 6.214, "median_distance_angstrom": 2.105}}, "O": {"Hf": {"number": 0.63, "median_distance_angstrom": 2.105}, "Ta": {"number": 1.824, "median_distance_angstrom": 1.967}}, "Ta": {"O": {"number": 5.72, "median_distance_angstrom": 1.967}}}, "spectrum": {"note": "Near and below the gap it includes the defect states that so fast a quench leaves.", "photon_energy_ev": [3.8, 4.3, 4.8, 5.3, 5.8, 6.3, 6.8, 7.3, 7.8], "epsilon_2": [0.0, 0.0, 0.053, 0.683, 2.247, 4.216, 5.348, 5.463, 5.189]}, "notes_on_the_results": {"remarks": ["HSE06's highest filled and lowest empty levels at Γ, which may be a defect's, lie 4.87, 4.77, 4.65, 4.76 eV apart in the cells. It puts the six levels on each side of the gap 1.07 eV further apart, on average, than r²SCAN does.", "Tauc's line is fitted to the cells' mean r²SCAN spectrum of independent electrons, raised by that much, where α is 30,000 to 200,000 cm⁻¹. α first reaches 10,000 cm⁻¹ at 4.90 eV and 100,000 cm⁻¹ at 5.45 eV.", "The cells' own indices are 2.109, 2.095, 2.091, 2.112, and those cells' mean density is 8.020 g/cm³."]}, "run_times": ["melt and quench on the learned potential PET-MAD-S 1.6 (with VASP's single points, to correct its pressure), 6 runs (98 atoms): 4,081 to 8,309 s each on 4 vCPUs (AMD EPYC, Intel Xeon).", "r²SCAN+rVV10 relaxation in VASP, 6 runs (98 atoms): 339 to 2,217 s each on 16 vCPUs (AMD EPYC, Intel Xeon).", "r²SCAN response to a field in VASP, 4 runs (98 atoms): 1,604 to 3,559 s each on 16 vCPUs (AMD EPYC).", "r²SCAN+rVV10 force constants in VASP, 4 runs (98 atoms): 535 to 992 s each on 16 vCPUs (AMD EPYC, Intel Xeon).", "r²SCAN+rVV10 elastic constants in VASP, 6 runs (98 atoms): 892 to 3,254 s each on 16 vCPUs (AMD EPYC, Intel Xeon).", "HSE06 levels in VASP, 4 runs (98 atoms): 195 to 356 s each on 16 vCPUs (AMD EPYC, Intel Xeon).", "r²SCAN optical spectrum in VASP, 4 runs (98 atoms): 756 to 895 s each on 16 vCPUs (AMD EPYC)."]}